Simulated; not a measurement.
{"property": "capture of carriers at a defect's level", "host": "monoclinic HfO₂", "formula": "HfO2", "space_group": "P2_1/c", "defect": "C on a site of O", "symbol": "C_O", "level": "(+3/+2)", "lies_on": "site 2 of O's 2 kinds (3 Hf at a mean 2.08 Å in the crystal)", "series": ["Capture at the levels of C_O in monoclinic HfO₂", "Capture at the (+3/+2) level of C_O in monoclinic HfO₂, alone and with a neighbouring defect", "Capture at the (+3/+2) level of defects on a site of O in monoclinic HfO₂", "Capture at the (+3/+2) level of C on an anion's site, in several hosts"], "method": "Every value is calculated by DFT, and not measured, in our plane-wave PAW DFT code. Each is under its method's name: the screened hybrid HSE06; DD-r²SCAN, which is r²SCAN with a share of 1/ε∞ = 0.22 of unscreened exact exchange; the middle-range hybrid HISS; or plain r²SCAN, whose gap is too narrow. The cell has 144 sites, on r²SCAN's lattice, with one mean-value k-point and smooth cutoffs centred on 510 eV (HSE06 and HISS) and 540 eV (DD-r²SCAN and r²SCAN). Each charge's start came from a search of many sites, shapes and spins in r²SCAN and HSE06, on an earlier build. HSE06 relaxed those starts. To find two states that a downhill path joins, one charge's structure is then given the other charge and relaxed. Each method relaxed both states at those spins, and followed each along the line through the minima, with closed shells kept unpolarised. Lower electronic states were searched for at both minima's structures, and not at the other points. The points take a looser SCF tolerance than the default, which moved a test's energy by under 0.2 meV. Where the carrier leaves its orbital on the defect, the difference of the two curves is extended as a straight line. Levels have Kumagai and Oba's correction (Phys. Rev. B 89, 195205), and count from that method's own band edges. The ions beyond the cell are added, as a second vibration that a point charge displaces, to the relaxation energies, Huang–Rhys factors, light, barriers and cross-sections. Cross-sections follow Alkauskas, Yan and Van de Walle (Phys. Rev. B 90, 075202), on each method's anharmonic curves. All take HSE06's electron–phonon coupling with the bands within 26 meV of the edge, uncorrected for the cell's charge, and a point charge's Sommerfeld factor at HSE06's harmonic mean mass. That analysis is by our own code. There is no spin–orbit coupling, dispersion term, vibrational entropy or narrowing of the gap by vibrations.", "lab_check": {"result": "This kind missed most of the marks that were set before it was compared with measurements. Only its levels passed. The figures are HSE06's, mostly for Si, Ge and GaN, and no gate oxide or silicon nitride was checked.", "levels": "Passed in HSE06 and DD-r²SCAN, and missed in the other two. 55 of 57 were found, and missed by 0.13 eV on average (10% of the gap), and by up to 0.67. DD-r²SCAN's missed by 0.13, HISS's by 0.18 and r²SCAN's by 0.28. Differences within a host missed by 0.14 eV, which is 90% of their mean size, though those over 0.2 eV had the right sign in 93% of pairs. The only three in oxides (Ga₂O₃ and ZnO) were all about 0.4 eV too shallow (34 to 71% of their depth). HSE06's gaps of GaN and AlN are 8% too narrow, and the other hybrids' 5 to 16% too wide. Oxides' gaps may be further off.", "relaxation_energies": "Missed. 20 were too large by 0.17 eV on average (53% of the measured mean), as an offset and not a factor, and the other hybrids' were larger still. In GaN about 0.07 eV of that comes from how the measured ones are defined. Changes within a host were good to 28%, and those over 0.1 eV had the right sign in 96% of pairs. Ten phonon energies were 37% too low, largely as they leave out the ions beyond the cell.", "light": "Missed. All 16 energies were too low, by 0.45 eV on average (17%; DD-r²SCAN's missed by 12% and HISS's by 11%) and by up to 1.3 in ZnO, though changes over 0.2 eV within a host all had the right sign. Ten widths in GaN were within 11% on average, but their order was unreliable.", "cross_sections": "Missed badly. 30 of 44 got a value. The 16 that release under three times their relaxation energy were off by a median factor of 10, and by up to 10⁵. The other 14 were off by a median factor of about 6,000, and by up to 10¹⁰ or more, nearly all too low, as were all 7 at attractive centres.", "barriers": "Missed. The cross-sections' own had a value for only 11, which missed by 0.02 eV on average, or as much as their size. Of the 16 classical barriers on the curves, 8 were under 0.1 eV, and the rest were 0.12 to 2.3 eV. So a high barrier or a small cross-section here doesn't show that the real capture is slow."}, "known_error": "A random sample, of 69 levels of 25 defects, was repeated in HSE06 in a cell about twice as large, at one k-point. In gaps over 2 eV the levels moved by 0.3% of the gap on average, the relaxation energies by 1.5% of their mean and the barriers by 5% of theirs. In narrower gaps those were 1.3%, 7% and 27%, the last mostly in a few cases. Cross-sections typically moved under twofold, but at worst by over 10⁵ (in Ge). By the later, fuller set of those repeats, about one in nine distances between the minima, and one in seven Huang–Rhys factors, moved by 10% or more. Searching 26 crossings in all coordinates changed their barriers by about 20% of their mean, and lowered 5 by over 0.1 eV. In a small cell, VASP's HSE06 repeated 172 sums of the two relaxation energies to 0.3% of their mean in the wider gaps, and to 0.5% in the narrower. In one more it ended in another electronic state, and was 55% higher. A barrier that rests on an extended curve is rough. Searching 61 defects again, with three times the random moves, found a lower state at 7 of their 183 stable charges (4%).", "definitions": "Q is the mass-weighted distance along the straight line from the higher charge's minimum (x = 0) to the lower's (x = 1). A charge's relaxation energy is its energy at the other's structure above its own minimum. Its phonon energy is from the cell's curvature along Q about that minimum, and its Huang–Rhys factor counts the phonons in its relaxation. A barrier on the curves is the least classical energy at which the two states meet, with the carrier at its band's edge. Tunnelling or a crossing off the line can make a real activation energy far lower, and a repulsive centre's field adds to it. Marcus's is (released − λ)²/4λ, for the mean relaxation energy λ, where the two are within twofold. A capture is inverted if it releases more than the final charge's relaxation energy. Light's energies are vertical ones, between the level and that band's edge. They're given where they lie in the gap and both charges keep the carrier on the defect, and don't show that it glows. A width is at half height, for a Gaussian. It takes one vibration along the line for all those in the cell, and so is narrower than they would give wherever soft and stiff ones both take part. A cross-section is for direct capture by many phonons alone, into one final structure, and is the coefficient over √(3kT/m), with the density-of-states mass. It leaves out capture through excited or hydrogen-like states, other vibrations, Auger capture and light, so a real one can be far larger. The carrier is taken to be in its band, though many oxides trap holes by themselves. A host's atom between the sites, with an empty site beside it, has sometimes just swung aside by about 1 Å, with its bonds whole. A small v is a vacancy.", "notes_with_values_in_HSE06_unless_they_name_another_method": ["In this host HSE06 traps a hole with no defect, about 0.11 eV from its band's edge. So a defect binds one only by as much as its level is deeper than that.", "Some of these results are doubtful; see the notes after them."], "band_gap_eV": {"HSE06": 5.72, "DD-r²SCAN": 6.58, "HISS": 6.58, "r²SCAN": 4.59}, "level_above_valence_band_eV": {"HSE06": 3.0, "DD-r²SCAN": 3.5, "HISS": 3.6, "r²SCAN": 2.24}, "distance_between_the_minima_u½Å": {"HSE06": 2.37, "DD-r²SCAN": 2.37, "HISS": 2.38, "r²SCAN": 2.32}, "longest_move_of_an_atom_Å": {"HSE06": 0.14, "DD-r²SCAN": 0.15, "HISS": 0.15, "r²SCAN": 0.15}, "part_of_each_relaxation_energy_from_ions_beyond_the_cell_eV": 0.28, "states": [{"charge": 3, "net_spin_μB": 1, "structure_in_HSE06": "One C lies between the sites, with 2 O at 1.38 to 1.39 Å and 3 Hf at 2.31 to 2.63 Å. Of the host's other atoms, these have drawn apart: Hf–O from 2.14 to 3.10 Å.", "relaxation_energy_eV": {"HSE06": 1.19, "DD-r²SCAN": 1.24, "HISS": 1.28, "r²SCAN": 1.14}, "phonon_energy_meV": {"HSE06": 38, "DD-r²SCAN": 39, "HISS": 39, "r²SCAN": 37}, "Huang_Rhys_factor": {"HSE06": 28.0, "DD-r²SCAN": 28.0, "HISS": 29.0, "r²SCAN": 26.0}}, {"charge": 2, "net_spin_μB": 0, "structure_in_HSE06": "One C lies 0.91 Å from a 3-fold site of O, with 2 O at 1.49 Å and 3 Hf at 2.23 to 2.54 Å. Of the host's other atoms, these have drawn apart: Hf–O from 2.14 to 3.07 Å.", "relaxation_energy_eV": {"HSE06": 1.11, "DD-r²SCAN": 1.15, "HISS": 1.2, "r²SCAN": 1.05}, "phonon_energy_meV": {"HSE06": 35, "DD-r²SCAN": 36, "HISS": 37, "r²SCAN": 35}, "Huang_Rhys_factor": {"HSE06": 27.0, "DD-r²SCAN": 28.0, "HISS": 28.0, "r²SCAN": 26.0}}], "electron_capture": {"reaction": "C_O(+3) + e⁻ → C_O(+2)", "centre": "attractive", "energy_released_eV": {"HSE06": 2.72, "DD-r²SCAN": 3.08, "HISS": 2.97, "r²SCAN": 2.35}, "Marcus's_barrier_eV": {"HSE06": 0.54, "DD-r²SCAN": 0.74, "HISS": 0.61, "r²SCAN": 0.36}, "emitted_light_eV": {"HSE06": 1.61, "DD-r²SCAN": 1.93, "HISS": 1.78, "r²SCAN": 1.3}, "its_width_at_0_K_eV": {"HSE06": 0.53, "DD-r²SCAN": 0.54, "HISS": 0.55, "r²SCAN": 0.51}, "absorbed_light_that_frees_the_carrier_eV": {"HSE06": 3.92, "DD-r²SCAN": 4.32, "HISS": 4.25, "r²SCAN": 3.48}, "doubts_on_the_cross_section": "An attractive centre often captures much faster through its hydrogen-like states.", "direct_multiphonon_cross_section_at_300_K_cm²": {"HSE06": 9.1e-20, "DD-r²SCAN": 6.2e-22, "HISS": 1.6e-20, "r²SCAN": 6e-18}, "its_range_among_the_hybrids_in_decades": 2.2, "in_HSE06": {"coupling_eV_per_u½Å": 0.021, "coupling_taken_at": "C_O(+2)", "Sommerfeld_factor_at_300_K": 31.0, "coefficient_at_300_K_cm³_per_s": 8.6e-13, "cross_section_cm²": {"150 K": 2.5e-20, "450 K": 5.2e-19}, "its_activation_energy_near_300_K_eV": 0.09}}, "hole_capture": {"reaction": "C_O(+2) + h⁺ → C_O(+3)", "centre": "repulsive", "energy_released_eV": {"HSE06": 3.0, "DD-r²SCAN": 3.5, "HISS": 3.6, "r²SCAN": 2.24}, "Marcus's_barrier_eV": {"HSE06": 0.74, "DD-r²SCAN": 1.11, "HISS": 1.13, "r²SCAN": 0.3}, "emitted_light_eV": {"HSE06": 1.8, "DD-r²SCAN": 2.26, "HISS": 2.32, "r²SCAN": 1.1}, "its_width_at_0_K_eV": {"HSE06": 0.56, "DD-r²SCAN": 0.57, "HISS": 0.58, "r²SCAN": 0.55}, "absorbed_light_that_frees_the_carrier_eV": {"HSE06": 4.11, "DD-r²SCAN": 4.65, "HISS": 4.8, "r²SCAN": 3.29}, "doubts_on_the_cross_section": "A point charge overstates the repulsion of so heavy or weakly screened a carrier.", "direct_multiphonon_cross_section_at_300_K_cm²": {"HSE06": "under 1e-24", "DD-r²SCAN": "under 1e-24", "HISS": "under 1e-24", "r²SCAN": 1.6e-24}, "in_HSE06": {"coupling_eV_per_u½Å": 0.0026, "coupling_taken_at": "C_O(+3)", "Sommerfeld_factor_at_300_K": 6.9e-06}}, "agreement_between_methods": {"the_level_lies": {"in the gap's upper half": "HSE06, DD-r²SCAN and HISS", "in the gap's lower half": "r²SCAN"}, "the_lower_barrier_on_the_curves_is": {"the hole's": "HSE06, DD-r²SCAN and r²SCAN", "the electron's": "HISS"}, "the_electron's_capture_is": {"inverted": "HSE06, DD-r²SCAN, HISS and r²SCAN"}, "the_hole's_capture_is": {"inverted": "HSE06, DD-r²SCAN, HISS and r²SCAN"}, "range_of_λ_among_the_hybrids_as_percent_of_its_mean": 7}, "atoms_in_HSE06": {"orbital_that_takes_the_carrier": "By Löwdin's projections at x = 0.5 and one k-point, which can make like atoms differ, it has 45% on C1 (mostly p), 13% on Hf3 (mostly d), 9% on Hf1 (mostly d), 9% on O1 (mostly p) and 7% on O2 (mostly p), and 1% on the half of the atoms that is furthest from the defect.", "bonds_and_near_distances_that_change_most_Å_from_+3_to_+2": ["Hf1–C1 2.447 → 2.295", "Hf4–O2 2.604 → 2.464", "O1–C1 1.377 → 1.489", "O2–C1 1.392 → 1.491", "Hf2–C1 2.625 → 2.541", "O8–Hf3 2.074 → 2.156"], "columns": "atom | place at x = 0, in Å from the defect's middle | move to x = 1, in Å | moments at x = 0 and 1, in μB | Bader charges likewise", "nearest_atoms": ["C1 | -0.24 -0.43 0.16 | 0.01 0.12 -0.08 | 0.42 0.00 | 0.50 -0.08", "O1 | -0.18 -0.59 1.53 | -0.01 0.04 0.02 | 0.12 0.00 | -1.29 -1.25", "O2 | -0.42 -1.61 -0.56 | 0.01 0.02 -0.10 | 0.11 0.00 | -1.28 -1.24", "Hf1 | -1.57 1.53 -0.45 | 0.02 -0.04 0.02 | 0.08 0.00 | 2.70 2.67", "Hf2 | 1.08 1.21 1.73 | -0.01 -0.06 -0.03 | 0.02 0.00 | 2.74 2.73", "Hf3 | 1.68 -1.10 -0.92 | -0.04 0.02 0.07 | 0.13 0.00 | 2.67 2.63", "O3 | 2.52 0.00 0.69 | 0.07 -0.02 0.04 | 0.01 0.00 | -1.41 -1.41", "O4 | -0.70 2.08 1.41 | 0.01 0.03 0.00 | 0.00 0.00 | -1.36 -1.36", "O5 | -2.67 -0.06 0.76 | -0.06 0.01 0.01 | 0.02 0.00 | -1.39 -1.38", "O6 | 0.67 -0.38 -2.62 | 0.02 0.00 -0.04 | 0.00 0.00 | -1.37 -1.37", "O7 | -0.26 2.90 -1.16 | -0.01 0.01 -0.01 | 0.00 0.00 | -1.36 -1.37", "Hf4 | -1.07 -1.40 -3.07 | 0.02 0.01 0.04 | 0.00 0.00 | 2.78 2.78", "O8 | 2.50 -2.62 -2.07 | 0.00 -0.02 0.00 | 0.01 0.00 | -1.39 -1.41"]}, "curves_in_HSE06": {"columns": "x | Q in u½Å | the cell's energy in eV above its own minimum, of C_O(+3) | of C_O(+2). Brackets mark a point that the curve leaves out, as one charge's electrons are changing their state there or before it, and a dash one that wasn't obtained.", "points": ["-1.61 | -3.80 | 2.598 | (5.151)", "-1.19 | -2.81 | 1.404 | 3.773", "-0.78 | -1.86 | 0.606 | 2.576", "-0.39 | -0.91 | 0.145 | 1.578", "0.00 | 0.00 | 0.000 | 0.828", "0.25 | 0.59 | 0.059 | 0.467", "0.50 | 1.18 | 0.232 | 0.208", "0.75 | 1.77 | 0.517 | 0.052", "1.00 | 2.37 | 0.910 | 0.000", "1.41 | 3.34 | 1.774 | 0.141", "1.85 | 4.37 | 2.979 | 0.601", "2.29 | 5.42 | 4.473 | 1.401", "2.75 | 6.52 | (5.853) | 2.602"]}, "host_crystal": {"primitive_cell_Å": ["5.1136 0.0000 -0.0068", "0.0000 5.1816 0.0000", "-0.8647 0.0000 5.2237"], "supercell_matrix": [[-1, 2, -1], [1, 2, 1], [2, -1, -1]], "nearest_image_Å": 12.4, "means_over_directions_in_r²SCAN": {"optical_permittivity": 4.55, "static_permittivity": 17.6, "mean_longitudinal_optical_phonon_meV": 83}, "masses_of_one_band_and_valley_in_HSE06": {"electron": {"density_of_states": 1.6, "harmonic_mean": 1.3}, "hole": {"density_of_states": 3.1, "harmonic_mean": 2.7}}}, "notes_on_the_results": {"notes_with_values_in_HSE06_unless_they_name_another_method": ["In C_O(+3), C has left its site.", "C_O(+2) is never the lowest charge (a negative U), by at least 0.09 eV: +3 and +1 are equal at 2.89 eV from the valence band's edge.", "In the search for starts C_O(+2) had another spin within 0.1 eV, so its spin is undecided."]}, "run_times": ["HSE06 relaxation and search for lower electronic states in our DFT code, 3 runs (144 atoms): 31 to 41 s each on one H100.", "HSE06 in our DFT code: both charges' relaxations, the points of both curves, and the searches for lower electronic states (144 atoms): 234 s on one H100.", "HSE06 relaxation of the perfect supercell, and band edges in the primitive cell, in our DFT code (144 atoms): 19 s on one H200.", "HSE06 electron–phonon couplings with the band edges in our DFT code (144 atoms): 157 s on one H100.", "DD-r²SCAN in our DFT code: both charges' relaxations, the points of both curves, and the searches for lower electronic states (144 atoms): 288 s on one H100.", "DD-r²SCAN relaxation of the perfect supercell, and band edges in the primitive cell, in our DFT code (144 atoms): 17 s on one H200.", "HISS in our DFT code: both charges' relaxations, the points of both curves, and the searches for lower electronic states (144 atoms): 282 s on one H100.", "HISS relaxation of the perfect supercell, and band edges in the primitive cell, in our DFT code (144 atoms): 49 s on one H200.", "r²SCAN in our DFT code: both charges' relaxations, the points of both curves, and the searches for lower electronic states (144 atoms): 1,030 s on 32 vCPUs (AMD EPYC).", "r²SCAN relaxation of the perfect supercell, and band edges in the primitive cell, in our DFT code (144 atoms): 20 s on 32 vCPUs (AMD EPYC)."]}